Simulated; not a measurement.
{"formula": "Li6Hf2ZrN6", "space_group": "P-31m", "property": "orbital make-up of the electronic states", "method": {"name": "r²SCAN, with Löwdin's projections of the states", "program": "our DFT code", "known_error": "In our tests on 61 crystals, our DFT code and VASP agreed within 0.05 eV on a centre and 1 point on a share nine times in ten, but another choice of orbitals often changes a share by 10 to 60% of itself, and typically moves a centre by 0.1 eV, or by 0.3 for an early metal's d and 0.7 for a metal's p."}, "notes": ["Our DFT code projects the states on free atoms' orbitals, made orthogonal by Löwdin's method, and our own script averages over energy, so counts and shares are approximate.", "A shell's centre is the mean energy of the middle 80% of its filled states, over all its element's atoms, and its marks are the means around their 10% and 90% points. Its count includes its share of the bonds, so a formally empty shell has one too.", "What a shell has below the lowest energy that is counted, as in the 2s bands of N, O and F, is left out, so its count can be short.", "Energies are from the valence-band top, and states are counted down to −12 eV. A shell may have gaps between its marks, so its centre is a mean and needn't be a level. Weight in a distant band can pull a mark far out, and the centre too.", "The shares of the highest filled and the lowest empty state are means over any states that are degenerate with them. Those within 0.3 eV can differ, since a flatter band nearby can outweigh that state.", "The rest of the states lies in shells that aren't named, such as most elements' outer s, or in no orbital, as between the atoms. Most metals' empty p shells aren't projected on, so their neighbours' counts and shares take in part of that weight.", "These states are calculated without spin–orbit coupling, which would split Hf 5d.", "The remaining notes are on the crystal's structure and ground state.", "The gap in r²SCAN is typically 20 to 30% too narrow, by our tests."], "structure": {"cell": {"a": 5.639, "c": 5.424}, "sites": [["Li", "6k", 0.3335, 0, 0.3838], ["Hf", "2c", "1/3", "2/3", 0], ["Zr", "1a", 0, 0, 0], ["N", "6k", 0.3354, 0, 0.7779]], "relaxed_in": "r²SCAN", "starting_structure": "a calculated one, made by putting other elements into a structure from the Materials Project or the Crystallography Open Database and relaxing it with the learned potential PET-OMat"}, "values": {"filled_shells": {"Hf 5d": {"electrons_per_atom": 2.1, "centre_eV": -3.01, "lower_mark_eV": -4.2, "upper_mark_eV": -1.7}, "Zr 4d": {"electrons_per_atom": 2.1, "centre_eV": -3.01, "lower_mark_eV": -4.3, "upper_mark_eV": -1.7}, "N 2p": {"electrons_per_atom": 4.5, "centre_eV": -2.29, "lower_mark_eV": -3.9, "upper_mark_eV": -0.8}}, "shares_within_0.3_eV_of_the_valence_band_top_percent": {"N 2p": 94, "Hf 5d": 2, "Zr 4d": 1, "the rest": 3}, "shares_within_0.3_eV_of_the_conduction_band_bottom_percent": {"Hf 5d": 40, "Zr 4d": 29, "N 2p": 20, "the rest": 11}, "shares_of_the_highest_filled_state_percent": {"N 2p": 97, "the rest": 3}, "shares_of_the_lowest_empty_state_percent": {"Hf 5d": 43, "Zr 4d": 30, "N 2p": 18, "the rest": 10}}, "ground_state": {"method": "r²SCAN", "program": "our DFT code", "energy_above_hull_meV_per_atom": 1, "magnetic_order": "none"}, "run_times": {"this_property": ["Our DFT code, r²SCAN single point with density of states (15 atoms, 5×5×5 k-mesh, 1,440-point k-mesh for the density of states): 21 s on 16 vCPUs (Intel Xeon)."]}}